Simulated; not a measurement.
{"formula": "Sr8Pd2N", "space_group": "C2/m", "property": "electric field gradients and quadrupole couplings", "method": {"name": "r²SCAN+rVV10", "program": "dft", "known_error": "These runs use the DFT code's usual PAW data, as the ground state did."}, "notes": ["The gradients are for atoms at rest. Vzz is the tensor's principal value of largest size. A coupling is the size of eQVzz/h, for the isotope's tabulated quadrupole moment Q (Stone, IAEA, INDC(NDS)-0833, 2021). A site's number counts its element's sites in the structure's order.", "The gradients are those of the magnetic state, whose order, uneven filling of the orbitals or slight distortion can give a site a gradient or an asymmetry that the structure's symmetry forbids. Where it makes a site's atoms differ, the largest is given. An NQR line leaves out the hyperfine field of that order, which would split it."], "caution": "Some of these results are doubtful; see the notes after them.", "values": {"sites": {"Sr1": {"Vzz_1e21_V_per_m2": -6.78, "asymmetry": 0.27, "isotope": "87Sr", "quadrupole_coupling_size_MHz": 50.0, "highest_NQR_line_MHz": 8.29}, "Sr2": {"Vzz_1e21_V_per_m2": 2.45, "asymmetry": 0.55, "isotope": "87Sr", "quadrupole_coupling_size_MHz": 18.1, "highest_NQR_line_MHz": 2.93}, "Sr3": {"Vzz_1e21_V_per_m2": 1.72, "asymmetry": 0.24, "isotope": "87Sr", "quadrupole_coupling_size_MHz": 12.7, "highest_NQR_line_MHz": 2.1}, "Sr4": {"Vzz_1e21_V_per_m2": 6.55, "asymmetry": 0.14, "isotope": "87Sr", "quadrupole_coupling_size_MHz": 48.3, "highest_NQR_line_MHz": 8.04}, "Pd": {"Vzz_1e21_V_per_m2": null}, "N": {"Vzz_1e21_V_per_m2": -1.07, "asymmetry": 0.76, "Vzz_axis": "at 16° to its shortest bond (to Sr)", "isotope": "14N", "quadrupole_coupling_size_MHz": 0.531, "highest_NQR_line_MHz": 0.499}}}, "structure": {"cell": {"a": 23.515, "b": 4.043, "c": 8.577, "beta": 91.01}, "sites": [["Sr", "4i", 0.1103, 0, 0.9941], ["Sr", "4i", 0.1153, 0, 0.5035], ["Sr", "4i", 0.2497, 0, 0.2489], ["Sr", "4i", 0.4925, 0, 0.7953], ["Pd", "4i", 0.3539, 0, 0.7487], ["N", "2a", 0, 0, 0]], "relaxed_in": "r²SCAN+rVV10", "starting_structure": "a calculated one from the Alexandria database"}, "ground_state": {"method": "r²SCAN+rVV10", "program": "dft", "energy_above_hull_meV_per_atom": 51, "magnetic_order": "ferromagnetic", "kind_of_order_is_decided_in_this_method": false}, "notes_on_the_results": {"notes": ["In 10²¹ V/m², Vzz comes out as +2.56 (asymmetry 0.67) at Pd. That isn't given as a value, since it's what is left of large parts that cancel, on which our codes have disagreed.", "At Sr1, Sr2, Sr3 and Sr4, a coarser mesh of k-points may change the gradient by up to a quarter, or by 0.04 × 10²¹ V/m² where it is small.", "The remaining notes are on the crystal's structure and ground state.", "The magnetic order is undecided, since no order with opposed spins was tried. DFT often gives a metal weak moments that the real one lacks, so this one's may not be real."]}, "run_times": {"this_property": ["r²SCAN+rVV10 single point with electric field gradients (11 atoms, 480 k-points, spin-polarised): 3.0 min on 16 vCPUs (Intel Xeon).", "r²SCAN+rVV10 single point with electric field gradients on a coarser k-mesh as a check (11 atoms, 240 k-points, spin-polarised): 77 s on 16 vCPUs (Intel Xeon).", "Together these used 69 vCPU-minutes."]}}